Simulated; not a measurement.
{"formula": "Y2MnIr4Ge3", "space_group": "P-4m2", "property": "relaxed structure and formation energy", "method": {"name": "r²SCAN", "program": "our DFT code", "known_error": "On magnetic metals in our tests, it missed measured formation enthalpies by 0.08 eV per atom and volumes by 2% on average. Its competing phases and elements may have used any of our builds. Put on one zero, their energies agreed within 0.13 meV per atom in nine of ten, but about one magnetic run in fifty ended in another state."}, "notes": ["A learned potential took the relaxation's first steps, and DFT finished it. No distortion of lower symmetry was looked for, except any that an order of spins or orbitals brings, so the crystal may be unstable against one.", "The values with spin–orbit coupling rest on a further run, with no atom moved and the spins started along c. All the others leave it out. In our tests on six compounds, our DFT code and VASP differed by 0.01 eV per atom on average in the coupling's effect on the formation energy.", "The hull is built from a list of measured and predicted phases of these elements, in the same method. Most of those were relaxed by a learned potential and then loosely by DFT, which in a few left the potential's cell as it was.", "In our tests the cohesive energies of 22 transition metals missed by 0.4 eV per atom on average, and a compound carries its elements' errors in proportion.", "The states at the Fermi level are averaged over about 0.1 eV.", "A label such as Ir1 counts that element's sites, in the structure's order.", "The formation energy is relative to hcp Y (ferromagnetic in r²SCAN, unlike the real metal; the moments lower that metal by about 40 meV per Y atom), antiferromagnetic δ-Mn (lower in r²SCAN than its usual form), fcc Ir and diamond Ge.", "Our list of phases has no other structure of this formula, so none was compared.", "r²SCAN can give a metal moments that are too large, or that the real one lacks, and can choose the wrong order."], "structure": {"cell": {"a": 4.133, "c": 10.348}, "sites": [["Y", "2g", 0, 0.5, 0.2557], ["Mn", "1a", 0, 0, 0], ["Ir", "1c", 0.5, 0.5, 0.5], ["Ir", "1d", 0, 0, 0.5], ["Ir", "2g", 0, 0.5, 0.865], ["Ge", "1b", 0.5, 0.5, 0], ["Ge", "2g", 0, 0.5, 0.6316]], "relaxed_in": "r²SCAN", "before_relaxation": {"source": "a calculated one from the Alexandria database", "space_group": "P-4m2", "cell": {"a": 4.124, "c": 10.579}, "sites": [["Y", "2g", 0, 0.5, 0.2545], ["Mn", "1a", 0, 0, 0], ["Ir", "1c", 0.5, 0.5, 0.5], ["Ir", "1d", 0, 0, 0.5], ["Ir", "2g", 0, 0.5, 0.8614], ["Ge", "1b", 0.5, 0.5, 0], ["Ge", "2g", 0, 0.5, 0.6313]]}}, "values": {"formation_energy_eV_per_atom": -0.823, "energy_above_hull_meV_per_atom": 39, "cohesive_energy_eV_per_atom": 5.98, "band_gap_eV": 0.0, "states_at_fermi_level_per_eV_per_atom": 0.48, "unenhanced_sommerfeld_coefficient_mJ_per_K2_per_mol_of_atoms": 1.13, "density_g_per_cm3": 11.46, "volume_Å3_per_atom": 17.68, "magnetic_order": "antiferromagnetic", "kind_of_order_is_decided_in_this_method": true, "net_moment_μB_per_formula_unit": 0.0, "formation_energy_with_spin_orbit_eV_per_atom": -0.808, "band_gap_with_spin_orbit_eV": 0.0, "states_at_fermi_level_with_spin_orbit_per_eV_per_atom": 0.46, "dimensions_of_bonding": 3, "is_polar": false, "nearest_neighbours_Å": {"Ir–Ge": 2.42, "Mn–Ir": 2.49, "Y–Ge": 3.15}, "neighbours": {"Y": "6 Ge (4 at 3.15 and 2 at 3.36 Å), 8 Ir (4 at 3.18 and 4 at 3.27 Å) and 2 Mn at 3.36 Å [1 more Ge at 3.89 Å]", "Mn": "4 Ir at 2.49 Å, 4 Ge at 2.92 Å and 4 Y at 3.36 Å [distorted cuboctahedron]", "Ir1 and Ir2": "4 Ge at 2.47 Å, 4 Ir at 2.92 Å and 4 Y at 3.27 Å", "Ir3": "3 Ge (1 at 2.42 and 2 at 2.49 Å), 2 Mn at 2.49 Å and 4 Y at 3.18 Å", "Ge1": "4 Ir at 2.49 Å, 4 Mn at 2.92 Å and 4 Y at 3.36 Å [distorted cuboctahedron]", "Ge2": "5 Ir (1 at 2.42 and 4 at 2.47 Å) and 4 Y at 3.15 Å"}, "shortest_distances_of_other_pairs_Å": {"Ge–Ge": 4.0}, "lowest_mixture_of_other_formulas": [{"formula": "Y4Ir7Ge6", "space_group": "Im-3m", "share_of_atoms": 0.85, "formation_energy_eV_per_atom": -0.942, "structure_is_by_analogy": true}, {"formula": "Mn2Ir", "space_group": "Cmcm", "share_of_atoms": 0.15, "formation_energy_eV_per_atom": -0.408, "structure_is_from": "Alexandria"}], "energy_above_that_mixture_meV_per_atom": 39}, "run_times": {"relaxation_and_ground_state": ["The learned potential PET-OMat, first guess at the structure, which DFT may not use (10 atoms): 9 s on 4 vCPUs (AMD EPYC).", "Our DFT code, r²SCAN single point, 4 runs (10 atoms, spin-polarised): from 14 s (64 k-points) to 2.0 min (486 k-points) on 4 vCPUs (Intel Xeon), summing to 3.7 min.", "Our DFT code, r²SCAN single point, 7 runs (spin-polarised): from 11 s (20 atoms, 128 k-points, light settings) to 66 s (20 atoms, 243 k-points) on 16 vCPUs, summing to 3.7 min.", "Our DFT code, r²SCAN relaxation, 2 runs (spin-polarised, 6 steps): 29 s (10 atoms, 256 k-points) and 37 s (20 atoms, 147 k-points) on 16 vCPUs.", "Our DFT code, r²SCAN single point with band energies (20 atoms, 243 k-points, bands at 65 k-points, spin-polarised): 2.3 min on 16 vCPUs (Intel Xeon).", "Our DFT code, r²SCAN single point with density of states (20 atoms, 75 k-points, 600-point k-mesh for the density of states, spin-polarised): 29 s on 16 vCPUs (AMD EPYC).", "Our DFT code, r²SCAN+SOC single point with density of states (20 atoms, 75 k-points, 600-point k-mesh for the density of states): 84 s on 16 vCPUs (AMD EPYC).", "Together these used 2.7 vCPU-hours."]}}